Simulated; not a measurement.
{"formula": "Tl3LaY2S6", "space_group": "C2/m", "property": "relaxed structure and formation energy", "method": {"name": "r²SCAN+rVV10", "program": "our DFT code"}, "notes": ["A learned potential took the relaxation's first steps, and DFT finished it. No distortion of lower symmetry was looked for, except any that an order of spins or orbitals brings, so the crystal may be unstable against one.", "The values with spin–orbit coupling rest on a further run, with no atom moved. All the others leave it out. In our tests on six compounds, our DFT code and VASP differed by 0.01 eV per atom on average in the coupling's effect on the formation energy.", "The hull is built from a list of measured and predicted phases of these elements, in the same method. Most of those were relaxed by a learned potential and then loosely by DFT, which in a few left the potential's cell as it was.", "In our tests the cohesive energies of 22 transition metals missed by 0.4 eV per atom on average, and a compound carries its elements' errors in proportion.", "Without spin–orbit coupling, which lowers free atoms of Tl, Pb, Bi and Po, the cohesive energy is too high.", "A label such as Tl1 counts that element's sites, in the structure's order.", "Our list of phases has no other structure of this formula, so none was compared.", "The gap in r²SCAN+rVV10 is typically 20 to 30% too narrow, by our tests.", "With spin–orbit coupling a gap in r²SCAN+rVV10 is usually too narrow, so it needn't be nearer the real one than the gap without."], "values": {"formation_energy_eV_per_atom": -1.731, "energy_above_hull_meV_per_atom": 10, "cohesive_energy_eV_per_atom": 4.93, "band_gap_eV": 1.94, "gap_is_direct": false, "least_direct_gap_eV": 2.27, "density_g_per_cm3": 5.8, "volume_Å3_per_atom": 26.78, "magnetic_order": "none", "formation_energy_with_spin_orbit_eV_per_atom": -1.692, "band_gap_with_spin_orbit_eV": 1.81, "least_direct_gap_with_spin_orbit_eV": 2.07, "dimensions_of_bonding": 3, "is_polar": false, "nearest_neighbours_Å": {"Y–S": 2.75, "La–S": 2.87, "Tl–S": 3.17}, "neighbours": {"Tl1": "6 S (2 at 3.17 and 4 at 3.26 Å) [TlS₆ octahedron, angles 77 to 103°]", "Tl2": "6 S (2 at 3.17 and 4 at 3.26 Å) [TlS₆ octahedron, angles 77 to 104°]", "La": "6 S (2 at 2.87 and 4 at 2.88 Å) [LaS₆ octahedron, angles 85 to 95°]", "Y": "6 S (2 at 2.75 and 4 at 2.76 Å) [YS₆ octahedron, angles 84 to 93°]", "S1": "2 Y at 2.75 Å, 1 La at 2.87 Å and 3 Tl (1 at 3.17 and 2 at 3.26 Å)", "S2": "2 Y at 2.76 Å, 1 La at 2.88 Å and 3 Tl (1 at 3.17 and 2 at 3.26 Å)"}, "lowest_mixture_of_other_formulas": [{"formula": "TlYS2", "space_group": "R-3m", "share_of_atoms": 0.533, "formation_energy_eV_per_atom": -1.736, "structure_is_from": "the Materials Project"}, {"formula": "TlLa5S8", "space_group": "I-4", "share_of_atoms": 0.233, "formation_energy_eV_per_atom": -2.313, "structure_is_from": "the Materials Project"}, {"formula": "Tl3YS3", "space_group": "P2_1/m", "share_of_atoms": 0.233, "formation_energy_eV_per_atom": -1.178, "structure_is_from": "Alexandria"}], "energy_above_that_mixture_meV_per_atom": 10}, "structure": {"cell": {"a": 7.073, "b": 12.24, "c": 7.788, "beta": 107.58}, "sites": [["Tl", "2a", 0, 0, 0], ["Tl", "4g", 0, 0.3352, 0], ["La", "2d", 0, 0.5, 0.5], ["Y", "4h", 0, 0.1666, 0.5], ["S", "4i", 0.2205, 0, 0.7006], ["S", "8j", 0.2413, 0.3266, 0.7039]], "relaxed_in": "r²SCAN+rVV10", "before_relaxation": {"source": "a calculated one from the Alexandria database", "space_group": "C2/m", "cell": {"a": 7.139, "b": 12.355, "c": 7.86, "beta": 107.6}, "sites": [["Tl", "2a", 0, 0, 0], ["Tl", "4g", 0, 0.3341, 0], ["La", "2d", 0, 0.5, 0.5], ["Y", "4h", 0, 0.1666, 0.5], ["S", "4i", 0.2209, 0, 0.6985], ["S", "8j", 0.2397, 0.3272, 0.7011]]}}, "notes_on_the_results": {"notes": ["Through its 6 S, each Tl shares edges with 6 Tl, 2 La and 4 Y, and corners with 2 La and 4 Y. Through its 6 S, La shares edges with 6 Tl and 6 Y, and corners with 6 Tl. Through its 6 S, Y shares edges with 6 Tl, 3 La and 3 Y, and corners with 6 Tl.", "The formation energy is relative to hcp Tl, double hcp La, hcp Y (ferromagnetic in r²SCAN+rVV10, unlike the real metal; the moments lower that metal by about 40 meV per Y atom) and orthorhombic S₈.", "No moments survive from a start with parallel spins.", "The band gap is indirect, from the zone-boundary point k = (0, 0, 0.5) to a point near k = (0.09, 1, −0.02). The least direct gap lies at the zone-boundary point k = (0, 0, 0.5). Here k is in the reciprocal axes of the conventional cell."], "on_the_method": {"known_error": "On compounds with a large volume per atom in our tests, it missed measured formation enthalpies by 0.06 eV per atom and volumes by 1.7% on average. Its competing phases and elements may have used any of our builds. Put on one zero, their energies agreed within 0.13 meV per atom in nine of ten, but about one magnetic run in fifty ended in another state."}}, "run_times": {"relaxation_and_ground_state": ["The learned potential PET-MAD, first guess at the structure, which DFT may not use (12 atoms): 8 s on 4 vCPUs (AMD EPYC).", "Our DFT code, r²SCAN+rVV10 single point, 2 runs (12 atoms): 21 s (3×3×3 k-mesh) and 30 s (30 k-points, spin-polarised) on 4 vCPUs (Intel Xeon).", "Our DFT code, r²SCAN+rVV10 relaxation, 2 runs (12 atoms): 13 s (135 k-points, 3 steps) and 19 s (30 k-points, 6 steps) on 16 vCPUs (Intel Xeon).", "Our DFT code, r²SCAN+rVV10 single point with band energies, 2 runs (12 atoms, 30 k-points): 7 s (bands at 78 k-points) and 8 s (bands at 29 k-points) on 16 vCPUs.", "Our DFT code, r²SCAN+rVV10 single point with band energies (12 atoms, 30 k-points, bands at 27 k-points): 24 s on 4 vCPUs (Intel Xeon).", "Our DFT code, r²SCAN+rVV10+SOC single point with band energies, 2 runs (12 atoms, 3×3×3 k-mesh): 9 s (bands at 13 k-points) and 12 s (with a search for the band edges over many further k-points) on 16 vCPUs (Intel Xeon).", "Together these used 24 vCPU-minutes."]}}